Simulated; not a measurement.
{"material": "amorphous Si₅₆W₄₄", "nominal_atomic_percent": {"Si": 56.0, "W": 44.0}, "how_its_cells_were_made": "The learned potential PET-MAD-S 1.6 cooled 6 melts of about 100 atoms (starting temperature 2300 to 2600 K) at 25 to 28 K/ps, with its pressure corrected to DFT's, to 45% of their starting temperature, and then to 300 K in a few ps. VASP, in r²SCAN at one k-point, without spin, then relaxed each glass's atoms and volume at 0 K. So fast a quench leaves more disorder than a real glass has, and the composition may really crystallise or unmix.", "cell": "Number 5 of 6. One cell's values scatter about the glass's.", "atoms_in_the_cell": {"Si": 56, "W": 44}, "structure": {"method": "A learned potential's quench, relaxed in r²SCAN by VASP.", "cubic_cell_side_angstrom": 11.398, "positions_angstrom": {"Si": [[11.18, 2.24, 1.13], [2.67, 1.73, 5.59], [2.76, 4.54, 8.54], [1.66, 10.87, 3.92], [9.68, 7.82, 4.38], [7.36, 9.48, 9.64], [3.74, 0.32, 1.87], [0.94, 5.04, 10.11], [6.97, 7.26, 0.71], [10.89, 3.9, 4.54], [2.86, 2.68, 10.31], [5.42, 9.84, 0.12], [10.97, 10.49, 7.43], [8.27, 5.49, 1.63], [5.62, 6.51, 10.13], [10.66, 0.23, 11.07], [6.69, 3.71, 0.53], [7.35, 3.11, 9.12], [5.19, 1.9, 8.37], [7.79, 0.41, 9.45], [2.64, 8.77, 7.93], [6.6, 1.32, 11.34], [0.44, 5.49, 2.71], [5.14, 6.04, 2.38], [6.2, 2.93, 5.47], [9.51, 0.69, 3.63], [6.3, 7.64, 7.27], [8.59, 0.61, 1.36], [2.81, 5.86, 5.72], [3.82, 11.12, 8.29], [8.82, 3.12, 2.13], [2.7, 8.67, 4.52], [6.56, 10.63, 7.43], [8.21, 4.14, 6.82], [9.76, 0.87, 6.24], [3.78, 5.17, 0.33], [8.58, 5.16, 4.41], [7.71, 9.5, 2.99], [10.54, 7.07, 1.33], [0.68, 8.56, 9.33], [9.03, 9.27, 6.61], [8.96, 8.4, 0.04], [6.48, 5.22, 8.22], [10.26, 5.82, 7.6], [4.4, 4.66, 4.17], [5.35, 8.84, 2.56], [3.09, 7.15, 9.82], [8.7, 7.46, 8.62], [9.85, 9.36, 2.15], [0.86, 1.55, 7.56], [1.42, 3.82, 6.53], [10.0, 4.23, 9.46], [6.89, 1.6, 3.46], [6.9, 8.77, 5.22], [1.89, 1.83, 2.62], [0.76, 8.48, 5.93]], "W": [[6.22, 11.27, 2.0], [2.01, 10.82, 6.4], [2.82, 9.53, 10.67], [4.92, 0.82, 6.15], [4.91, 4.01, 9.7], [5.09, 8.96, 9.18], [0.29, 6.04, 5.4], [8.43, 6.88, 6.24], [7.55, 1.53, 7.18], [4.78, 7.31, 4.76], [0.41, 2.54, 10.08], [7.68, 11.12, 5.05], [10.69, 10.25, 5.0], [9.97, 1.07, 8.77], [10.53, 6.78, 10.1], [6.23, 5.4, 5.75], [2.76, 6.48, 3.2], [4.31, 0.59, 10.59], [8.75, 2.73, 4.7], [2.09, 3.81, 4.06], [6.58, 4.04, 3.13], [1.24, 11.09, 9.23], [10.45, 4.67, 0.73], [4.23, 10.58, 4.03], [0.42, 8.2, 3.22], [0.28, 9.28, 0.31], [3.98, 3.64, 6.56], [2.46, 9.42, 1.94], [4.39, 2.76, 1.0], [1.81, 0.73, 0.32], [1.3, 6.63, 7.85], [4.57, 9.38, 6.45], [9.77, 9.74, 9.47], [4.2, 6.46, 7.67], [1.76, 3.88, 1.09], [7.23, 7.01, 3.44], [1.59, 6.75, 0.49], [4.37, 7.59, 0.62], [0.3, 1.54, 4.75], [10.5, 3.23, 7.06], [8.88, 2.44, 11.04], [7.85, 5.29, 10.41], [4.39, 2.12, 3.66], [11.36, 11.33, 2.19]]}}, "density": {"method": "The volume that VASP's r²SCAN gave after the learned potential's quench.", "known_error": "Against 31 measured amorphous metals it was 3% high on average, and its root-mean-square error in a change was 9%.", "g_per_cm3": 10.8}, "resistivity": {"method": "Calculated by the Kubo–Greenwood formula, in r²SCAN without spin, by our plane-wave PAW DFT code, at 500 eV on a shifted 3×3×3 mesh. The formula's delta function is broadened to a half-width of 0.1 eV at 1/e of its height. The conductivity is averaged over the axes. The structure is VASP's relaxed one, with no thermal motion, so the temperature enters only by the Fermi function. Spin–orbit coupling, localisation beyond the cell, and a real sample's impurities, voids and surfaces are left out.", "known_error": "Our check covered only alloys that are at least half metal, which this isn't. One paper's six films of Ta, W or Mo, with over half Si and N, came out at 0.4 to 1.1 of their measured values.", "cautions": ["Some of these results are doubtful; see the notes after them."], "at_300_k_microohm_cm": 228.0, "at_other_broadenings_microohm_cm": {"0.05 eV": 214.0, "0.2 eV": 221.0, "0.4 eV": 211.0}, "notes_on_the_results": {"cautions": ["In this cell, the program found no broadening at which the conductivity is level at 300 K."]}}, "density_of_states": {"method": "Our sums over the same levels, in r²SCAN without spin, by our plane-wave PAW DFT code, each broadened by exp(−x²/s²) with s = 0.15 eV, and counting both spins.", "known_error": "It wasn't checked against measurements. A measured Sommerfeld coefficient is larger than the bare one, by the electrons' coupling to vibrations and spins.", "at_the_fermi_level_per_ev_and_atom": 0.44}, "run_times": ["r²SCAN ground state and Kubo–Greenwood sums in our DFT code (100 atoms): 86 s on 16 vCPUs (AMD EPYC)."]}